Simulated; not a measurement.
{"formula": "Ni3Au2Ga8", "space_group": "Cmmm", "property": "electric field gradients and quadrupole couplings", "method": {"name": "r²SCAN", "program": "our DFT code", "known_error": "These runs use's own PAW data, which differ from the ground state's."}, "notes": ["The gradients are for atoms at rest. Vzz is the tensor's principal value of largest size. A coupling is the size of eQVzz/h, for the isotope's tabulated quadrupole moment Q (Stone, IAEA, INDC(NDS)-0833, 2021). A site's number counts its element's sites in the structure's order.", "Spin–orbit coupling is left out, which can move the gradients at and beside Au. In our tests it moved some heavy elements' by next to nothing, and Bi's in Bi₂Se₃ by over half."], "caution": "Some of these results are doubtful; see the notes after them.", "values": {"sites": {"Ni1": {"Vzz_1e21_V_per_m2": 1.17, "asymmetry": 0.28, "isotope": "61Ni", "quadrupole_coupling_size_MHz": 4.6, "highest_NQR_line_MHz": 2.33}, "Ni2": {"Vzz_1e21_V_per_m2": 1.09, "asymmetry": 0.45, "isotope": "61Ni", "quadrupole_coupling_size_MHz": 4.28, "highest_NQR_line_MHz": 2.21}, "Au": {"Vzz_1e21_V_per_m2": -5.11, "asymmetry": 0.55, "Vzz_axis": "along b", "isotope": "197Au", "quadrupole_coupling_size_MHz": 67.6, "highest_NQR_line_MHz": 35.5}, "Ga1": {"Vzz_1e21_V_per_m2": 2.72, "asymmetry": 0.51, "isotope": "69Ga", "quadrupole_coupling_size_MHz": 11.2, "highest_NQR_line_MHz": 5.85}, "Ga2": {"Vzz_1e21_V_per_m2": -5.99, "asymmetry": 0.72, "isotope": "69Ga", "quadrupole_coupling_size_MHz": 24.8, "highest_NQR_line_MHz": 13.4}, "Ga3": {"Vzz_1e21_V_per_m2": 5.51, "asymmetry": 0.45, "isotope": "69Ga", "quadrupole_coupling_size_MHz": 22.8, "highest_NQR_line_MHz": 11.8}}}, "structure": {"cell": {"a": 7.894, "b": 13.109, "c": 3.927}, "sites": [["Ni", "2a", 0, 0, 0], ["Ni", "4h", 0.2356, 0, 0.5], ["Au", "4i", 0, 0.2582, 0], ["Ga", "4j", 0, 0.1233, 0.5], ["Ga", "4j", 0, 0.3979, 0.5], ["Ga", "8p", 0.2491, 0.3861, 0]], "relaxed_in": "r²SCAN", "starting_structure": "a calculated one from the Alexandria database"}, "ground_state": {"method": "r²SCAN", "program": "our DFT code", "energy_above_hull_meV_per_atom": 73, "magnetic_order": "none"}, "notes_on_the_results": {"notes": ["At Au, a coarser mesh of k-points changes the gradient by 7%.", "By Löwdin's projections in our DFT code, Au's d orbitals hold 9.52 electrons, and dxy + dx²−y² − (dxz + dyz)/2 − dz² is +0.06, with z along the axis of Vzz. These counts move charge from anions to cations, so they compare only between sites with like neighbours, and to about 0.03 electron. A positive imbalance makes Vzz more positive, but uneven p orbitals, which aren't counted, often outweigh it.", "The gradient at Au is less sure than the known error says. Those of linear gold(I) were 11 to 38% too small, and those of square-planar gold(III) up to 1.9 mm/s off, most of all where the measured one is near zero.", "The gradient at Ni1 and Ni2 is less sure than the known error says. In our repeats of gradients over 0.3 × 10²¹ V/m² that passed our other checks, our DFT code's and VASP's sizes differed by over a quarter at 17 of 48 sites of Ni, against 4% of the sites of most other elements.", "At Ni1, Ni2, Ga1, Ga2 and Ga3, a coarser mesh of k-points may change the gradient by up to a quarter, or by 0.04 × 10²¹ V/m² where it is small."]}, "run_times": {"this_property": ["Our DFT code, r²SCAN single point with electric field gradients (13 atoms, 960 k-points): 76 s on 4 vCPUs (Intel Xeon).", "Our DFT code, r²SCAN single point with electric field gradients on a coarser k-mesh as a check (13 atoms, 480 k-points): 36 s on 4 vCPUs (Intel Xeon).", "Our DFT code, r²SCAN single point (13 atoms, 480 k-points): 10 s on 16 vCPUs (AMD EPYC).", "Together these used 10 vCPU-minutes."]}}